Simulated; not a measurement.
{"material": "amorphous SiO₂/largely crystalline HfO₂ with an oxide layer of 75% Al and 25% Ag", "family": "dipole layers between amorphous silica and largely crystalline hafnia", "design": {"dopant": "Al", "codopant": "Ag", "share": 25}, "added_cations_1e14_per_cm2": {"Ag": 1.81, "Al": 5.44}, "method": "Learned potentials made this structure. NEP89 quenched the two films, and PET-MAD relaxed them, and then, with every mass set to 25 u, melted the middle of the stack at 5000 K, held it at 3200 K for 4.5 ps, cooled it to 1400 K in 9 ps and then to 100 K, and relaxed it. r²SCAN at 500 eV (PAW, Γ point, dipole correction) then relaxed it for up to 12 steps, towards 0.12 eV/Å. Atoms tagged 0 stayed where the potentials put them, and those tagged 2 moved as one body. The undoped stacks' and crystalline oxides' values were calculated beforehand in the DFT code, with the same PAW files. A threshold shift is the vacuum step of a blank, which is the same stack with a layer of HfO₂, less this stack's.", "check_against_measurements": "This method missed its check: for six elements, differences between mean shifts were 0.32 V off, where 0.25 was allowed and predicting no change gives 0.44. That supports a large change's direction, and not its size. The other quantities are unchecked. No measured shift was compared for Ag. Measured with Al alone, in other stacks: +40 mV for each 10¹⁴/cm² (Suarez-Segovia et al., IEEE Electron Device Letters), and +0.12 V for 0.56 nm of its oxide (Zheng et al., IEEE Transactions on Electron Devices, 2022).", "limits": "There is no silicon channel, gate metal or fixed charge, and the layer was put at the interface by hand. The potentials have no explicit long-range electrostatics. PET-MAD's energies favour large dipoles more than r²SCAN's do, so it probably exaggerates differences between layers. The slab's free faces can set its gap. The melt's height is fixed by an assumed volume for each oxide, which the added thickness mostly repeats.", "note": "This is one small glass. Its step scatters from glass to glass by 0.6 to 1.2 V, depending on the layer, so only the mean of many is a prediction. A state's shares are as the DFT code divides it among the atoms, and another division would give other shares.", "zero_of_the_shifts": "The blank only adds HfO₂ to HfO₂, which should shift nothing, yet its vacuum step lies 0.26 ± 0.05 V from that of the stack with no layer, for an unknown cause. So the zero of these shifts is unsure by about that much, and those from the blank were mostly more negative than the measured ones.", "threshold_shift_of_all_cells_V": {"mean": -0.353, "standard_error": 0.078, "cells": 125, "mean_from_the_stack_with_no_layer": -0.095}, "r2SCAN": {"vacuum_step_hafnia_less_silica_eV": -0.423, "slab_gap_eV": 2.007, "highest_filled_state_shares": {"O": 0.95, "Si": 0.0, "Hf": 0.05, "Al": 0.0, "Ag": 0.0}, "lowest_empty_state_shares": {"O": 0.34, "Si": 0.01, "Hf": 0.02, "Al": 0.01, "Ag": 0.63}, "threshold_shift_V": -1.252, "largest_force_left_eV_per_angstrom": 0.054, "dopants": {"Ag": {"effective_coordination_number": 4.14, "oxygen_bond_angstrom": 2.452, "share_of_its_oxygens_on_Si": 0.67, "share_of_its_oxygens_on_Hf": 0.44}, "Al": {"effective_coordination_number": 4.18, "oxygen_bond_angstrom": 1.783, "share_of_its_oxygens_on_Si": 0.38, "share_of_its_oxygens_on_Hf": 0.71}}, "Si_O_Si_bridges": 42, "oxygens_on_one_Si": 12, "O_O_bonds": 0}, "structure_from_the_learned_potentials": {"cell_angstrom": [10.5, 10.5, 29.0], "elements": "O O O Si O O O Si Si Si O O O O Si O O O O O O O O O O Si Si O O O Si Si O Si O O Si O O O Si Si Si O Si O O Si O O O O O O O O Si O Si O O Si Si O Si O Si Si O Si O O O Hf O O Hf O O Hf O O O Hf O O Hf Hf Hf O O Hf Hf O O O Hf Hf O O O O O O O Hf O Hf Hf Hf O O O O O O O Hf O O Hf O O Hf O Hf O O O Hf Hf O Hf O O O O O O O O Hf Hf O Al Al O O Al O O O O Ag O O O Ag Al Al O Al", "tags": "100111011010110110000010100110101110001000001010011100100010110000110111221221111112122221112211212222122111121212221111221121111111212112222121111111111111111111", "positions_angstrom": [[8.685, 9.557, 12.619], [8.244, 7.063, 5.498], [1.873, 1.411, 7.317], [3.06, 3.422, 14.245], [3.656, 6.198, 12.728], [2.356, 6.25, 10.48], [1.326, 9.439, 7.586], [6.577, 6.31, 11.046], [9.813, 2.703, 9.93], [7.905, 9.722, 8.793], [7.4, 3.214, 12.552], [9.821, 8.393, 6.776], [7.634, 7.474, 11.467], [2.475, 2.926, 12.8], [4.308, 3.884, 6.706], [2.948, 2.264, 15.333], [6.028, 2.982, 10.162], [9.495, 9.501, 9.123], [7.973, 9.884, 5.582], [5.726, 4.216, 5.983], [7.394, 2.097, 5.85], [3.8, 10.243, 7.811], [2.166, 4.664, 14.782], [7.485, 3.846, 7.899], [7.3, 5.626, 9.783], [7.238, 3.66, 6.287], [0.405, 1.994, 7.066], [0.46, 2.631, 11.087], [6.355, 5.592, 12.516], [1.698, 5.361, 8.053], [5.275, 0.15, 12.418], [2.68, 9.256, 8.434], [3.924, 4.234, 10.838], [2.634, 9.882, 11.495], [8.476, 1.975, 10.473], [7.784, 0.582, 7.912], [1.443, 4.853, 6.522], [3.001, 4.612, 6.012], [6.928, 5.05, 15.578], [8.394, 4.509, 5.508], [8.338, 4.94, 8.757], [3.43, 1.327, 7.707], [1.965, 6.646, 8.992], [0.536, 7.417, 9.049], [7.419, 9.065, 11.717], [4.382, 4.26, 8.31], [9.454, 4.28, 9.755], [0.031, 8.687, 8.179], [7.431, 8.528, 7.755], [2.237, 9.598, 9.952], [4.097, 0.06, 11.346], [6.024, 9.192, 12.558], [0.649, 3.451, 6.43], [0.347, 5.81, 5.719], [7.188, 9.659, 10.215], [4.195, 2.248, 6.619], [9.213, 5.822, 6.034], [9.158, 5.789, 7.661], [7.084, 2.342, 11.213], [9.852, 1.128, 6.186], [2.678, 8.594, 12.418], [1.198, 1.99, 12.429], [8.248, 0.815, 6.359], [3.086, 7.684, 8.373], [8.273, 8.459, 6.339], [10.147, 2.132, 8.462], [3.746, 5.828, 11.13], [4.525, 3.307, 9.635], [3.798, 1.894, 9.179], [8.774, 9.694, 14.259], [1.596, 0.478, 12.1], [5.056, 6.637, 10.569], [9.033, 0.924, 21.226], [5.11, 9.761, 21.927], [4.615, 6.15, 19.352], [3.836, 2.618, 23.125], [5.309, 6.082, 21.614], [7.801, 3.24, 17.897], [9.428, 7.761, 20.7], [3.711, 4.203, 18.988], [0.224, 4.168, 16.955], [8.834, 5.747, 18.386], [2.347, 3.022, 18.308], [2.729, 7.644, 22.871], [4.182, 8.099, 17.36], [0.941, 4.294, 21.432], [5.203, 2.548, 21.584], [7.663, 0.882, 22.763], [0.272, 6.291, 21.414], [8.737, 3.253, 15.179], [5.897, 2.086, 15.679], [8.745, 4.718, 16.768], [2.489, 4.297, 22.734], [3.29, 9.599, 23.32], [8.666, 3.501, 20.887], [7.133, 6.639, 20.63], [10.371, 2.492, 21.691], [5.838, 9.448, 18.369], [5.908, 8.03, 22.416], [6.758, 5.869, 23.112], [3.695, 4.202, 21.089], [6.223, 4.267, 21.207], [3.8, 9.165, 14.872], [8.623, 9.403, 22.725], [1.035, 8.239, 21.962], [1.445, 5.769, 16.215], [10.345, 2.322, 19.312], [8.416, 2.087, 19.424], [8.137, 7.476, 19.055], [7.884, 7.503, 22.286], [0.145, 10.053, 19.285], [9.032, 2.551, 23.244], [7.148, 0.834, 18.462], [1.358, 2.627, 23.297], [1.459, 6.053, 23.175], [1.013, 0.636, 21.756], [4.444, 9.27, 19.654], [0.414, 9.826, 17.377], [9.81, 6.294, 15.715], [6.606, 7.517, 17.64], [10.12, 9.732, 21.163], [3.763, 7.672, 21.213], [2.257, 10.279, 16.544], [5.91, 2.261, 17.687], [6.047, 10.438, 23.502], [5.153, 6.25, 16.936], [3.02, 5.748, 17.446], [7.23, 9.134, 19.748], [6.49, 0.997, 11.796], [3.136, 7.54, 19.192], [6.783, 3.299, 14.514], [9.256, 8.54, 17.534], [7.795, 4.195, 22.61], [4.669, 3.917, 14.031], [6.326, 0.82, 21.198], [1.566, 8.08, 17.584], [4.811, 0.861, 13.739], [6.557, 2.634, 23.093], [9.188, 5.928, 22.622], [3.713, 0.822, 21.249], [3.914, 5.91, 23.133], [3.971, 0.591, 15.531], [2.588, 1.018, 22.895], [1.631, 6.452, 19.913], [2.794, 8.579, 16.301], [5.019, 5.6, 13.671], [5.148, 4.26, 17.454], [5.0, 2.641, 19.434], [9.747, 1.788, 15.146], [4.75, 6.675, 14.984], [7.878, 8.447, 14.876], [8.448, 0.692, 14.696], [0.008, 1.392, 16.729], [9.521, 4.059, 12.836], [4.907, 0.461, 17.293], [0.185, 2.073, 13.684], [2.093, 7.356, 15.117], [8.101, 6.41, 13.791], [9.218, 7.927, 15.92], [3.282, 7.777, 13.838], [10.155, 9.29, 15.148], [0.744, 2.686, 17.816]]}, "structure_after_r2SCAN": {"cell_angstrom": [10.5, 10.5, 29.0], "elements": "O O O Si O O O Si Si Si O O O O Si O O O O O O O O O O Si Si O O O Si Si O Si O O Si O O O Si Si Si O Si O O Si O O O O O O O O Si O Si O O Si Si O Si O Si Si O Si O O O Hf O O Hf O O Hf O O O Hf O O Hf Hf Hf O O Hf Hf O O O Hf Hf O O O O O O O Hf O Hf Hf Hf O O O O O O O Hf O O Hf O O Hf O Hf O O O Hf Hf O Hf O O O O O O O O Hf Hf O Al Al O O Al O O O O Ag O O O Ag Al Al O Al", "tags": "100111011010110110000010100110101110001000001010011100100010110000110111221221111112122221112211212222122111121212221111221121111111212112222121111111111111111111", "positions_angstrom": [[8.686, 9.51, 12.534], [8.244, 7.063, 5.498], [1.873, 1.411, 7.317], [3.016, 3.314, 14.187], [3.639, 6.11, 12.713], [2.333, 6.209, 10.472], [1.326, 9.439, 7.586], [6.53, 6.284, 11.015], [9.78, 2.667, 9.93], [7.905, 9.722, 8.793], [7.441, 3.22, 12.5], [9.821, 8.393, 6.776], [7.582, 7.454, 11.404], [2.436, 2.804, 12.748], [4.308, 3.884, 6.706], [2.896, 2.187, 15.304], [6.036, 2.984, 10.134], [9.495, 9.501, 9.123], [7.973, 9.884, 5.582], [5.726, 4.216, 5.983], [7.394, 2.097, 5.85], [3.8, 10.243, 7.811], [2.087, 4.554, 14.671], [7.485, 3.846, 7.899], [7.276, 5.62, 9.755], [7.238, 3.66, 6.287], [0.405, 1.994, 7.066], [0.431, 2.534, 11.068], [6.31, 5.573, 12.48], [1.698, 5.361, 8.053], [5.213, 0.104, 12.375], [2.68, 9.256, 8.434], [3.904, 4.19, 10.832], [2.618, 9.786, 11.479], [8.442, 1.917, 10.442], [7.784, 0.582, 7.912], [1.443, 4.853, 6.522], [3.001, 4.612, 6.012], [6.827, 4.915, 15.481], [8.394, 4.509, 5.508], [8.338, 4.94, 8.757], [3.43, 1.327, 7.707], [1.965, 6.646, 8.992], [0.536, 7.417, 9.049], [7.392, 9.037, 11.678], [4.382, 4.26, 8.31], [9.423, 4.248, 9.764], [0.031, 8.687, 8.179], [7.431, 8.528, 7.755], [2.182, 9.558, 9.938], [4.085, -0.059, 11.253], [6.02, 9.184, 12.533], [0.649, 3.451, 6.43], [0.347, 5.81, 5.719], [7.158, 9.681, 10.198], [4.195, 2.248, 6.619], [9.213, 5.822, 6.034], [9.158, 5.789, 7.661], [7.072, 2.33, 11.198], [9.852, 1.128, 6.186], [2.674, 8.489, 12.387], [1.155, 1.872, 12.403], [8.248, 0.815, 6.359], [3.086, 7.684, 8.373], [8.273, 8.459, 6.339], [10.147, 2.132, 8.462], [3.722, 5.781, 11.118], [4.53, 3.297, 9.626], [3.798, 1.894, 9.179], [8.718, 9.578, 14.178], [1.576, 0.362, 12.102], [5.01, 6.604, 10.53], [8.854, 0.766, 21.134], [4.93, 9.603, 21.834], [4.462, 5.991, 19.24], [3.656, 2.46, 23.032], [5.129, 5.924, 21.522], [7.646, 3.126, 17.825], [9.268, 7.601, 20.621], [3.556, 4.042, 18.911], [0.109, 4.021, 16.856], [8.831, 5.61, 18.316], [2.199, 2.863, 18.235], [2.55, 7.486, 22.778], [4.05, 7.96, 17.322], [0.762, 4.136, 21.339], [5.023, 2.39, 21.492], [7.484, 0.724, 22.67], [0.092, 6.133, 21.322], [8.662, 3.115, 15.128], [5.837, 1.938, 15.581], [8.627, 4.573, 16.719], [2.31, 4.139, 22.641], [3.11, 9.441, 23.227], [8.483, 3.342, 20.795], [6.953, 6.506, 20.512], [10.191, 2.335, 21.599], [5.767, 9.335, 18.291], [5.729, 7.872, 22.324], [6.578, 5.711, 23.019], [3.516, 4.044, 20.996], [6.044, 4.109, 21.115], [3.731, 9.018, 14.853], [8.444, 9.245, 22.632], [0.855, 8.081, 21.869], [1.331, 5.613, 16.118], [10.182, 2.187, 19.224], [8.258, 1.933, 19.348], [8.017, 7.308, 18.969], [7.705, 7.345, 22.193], [-0.025, 9.921, 19.2], [8.852, 2.394, 23.151], [7.001, 0.708, 18.345], [1.179, 2.469, 23.204], [1.28, 5.895, 23.083], [0.834, 0.478, 21.663], [4.437, 9.105, 19.624], [0.278, 9.679, 17.313], [9.679, 6.144, 15.587], [6.497, 7.359, 17.567], [9.941, 9.574, 21.07], [3.583, 7.514, 21.12], [2.118, 10.149, 16.438], [5.761, 2.138, 17.586], [5.867, 10.281, 23.41], [5.013, 6.112, 16.919], [2.861, 5.597, 17.363], [7.242, 9.038, 19.598], [6.402, 1.04, 11.83], [2.991, 7.394, 19.129], [6.727, 3.167, 14.447], [9.148, 8.377, 17.421], [7.616, 4.037, 22.517], [4.613, 3.813, 13.956], [6.147, 0.662, 21.105], [1.458, 7.973, 17.547], [4.607, 0.748, 13.667], [6.377, 2.476, 23.0], [9.008, 5.77, 22.529], [3.533, 0.664, 21.156], [3.735, 5.752, 23.041], [3.819, 0.447, 15.487], [2.409, 0.86, 22.802], [1.501, 6.292, 19.844], [2.677, 8.447, 16.256], [5.005, 5.505, 13.674], [4.984, 4.11, 17.35], [4.848, 2.494, 19.338], [9.66, 1.653, 15.085], [4.633, 6.562, 14.967], [7.818, 8.309, 14.732], [8.361, 0.563, 14.633], [-0.111, 1.25, 16.664], [9.627, 4.011, 12.924], [4.761, 0.329, 17.233], [0.134, 1.944, 13.649], [1.975, 7.237, 15.062], [8.18, 6.224, 13.67], [9.129, 7.793, 15.808], [3.224, 7.64, 13.826], [10.083, 9.16, 15.06], [0.6, 2.544, 17.746]]}, "run_times": ["melt and quench of 2 cells with the learned potential PET-MAD, 64 runs (162 atoms): 2,179 to 6,500 s each on 4 vCPUs (AMD EPYC, Intel Xeon).", "r²SCAN relaxation, 127 runs (162 atoms): 92 to 948 s each on 16 vCPUs (AMD EPYC, Intel Xeon).", "HSE06 single point, 4 runs (162 atoms): 328 to 1,134 s each on 16 vCPUs (AMD EPYC, Intel Xeon)."]}